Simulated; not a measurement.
{"series": "the step H in the O vacancy → the vacancy + H on a nearby anion, in a cell of charge +1, at the O vacancy of orthorhombic Hf₀.₅Zr₀.₅O₂ in a stack of orthorhombic Hf₀.₅Zr₀.₅O₂(100) on amorphous SiO₂, by its depth at interface 1, orthorhombic Hf₀.₅Zr₀.₅O₂(100) under amorphous SiO₂", "what_changes": "its depth, and with it the local bonds and strain, which differ from site to site", "about": "These values are gathered from the members' own records, and the series may have further members that aren't given here. A pair of members is compared in the methods that have both. The methods disagree on it if two put it in opposite orders, each by more than any stated margin, and it's otherwise too close to tell if one is within that margin. Signs are counted likewise. A percentage is null where the mean size is within the margin. Agreement between methods doesn't show that they're right.", "quantities": [{"quantity": "the barrier from the start, in eV", "methods_and_checks": ["Plane-wave PAW DFT, with waves that fade out about a cutoff of 510 eV and end at 561, the one k-point (¼, ¼, ¼) and 0.01 eV of Gaussian smearing. A learned potential proposed each route, and r²SCAN and HSE06 each relaxed its ends and its elastic band, unless a member's note says otherwise. The other hybrids are single points on HSE06's path, and the other functionals on r²SCAN's. Each member has its own lowest route, so the partner atoms can differ, as well as what the series changes. A route has a start and an end. Each is this route's own local minimum, with the reactants or the products side by side, and their lowest form can lie well under it. Against 10 measured activation energies of H₂'s reaction with dangling bonds and of the H's loss, with zero-point terms, HSE06 was 0.35 eV off on average (16% of their size). That missed our marks, but beat predicting no change between like cases. The others' mean misses were: HISS 0.36 eV (17%), r²SCAN 0.39 eV (18%). At the Si and Ge of a channel, its barriers counted from H₂ in the gas were on average 0.33 eV too low (21%), and its energies to free an H atom 0.48 eV too high (18%). Some of the measured barriers count from H₂ dissolved in the oxide, which could move that first error by 0.1 eV (6%) either way. Those are all in Si, SiGe, SiC or SiO₂, and no other material's, passivant's or step's energy was checked."], "members": [{"member": "at a depth of 0.7 Å (O137, which was bonded to one Hf and one Zr)", "HSE06": 2.99, "HISS": 3.15, "r²SCAN": 3.06}, {"member": "at a depth of 1.8 Å (O121, which was bonded to two Hf and one Zr)", "HSE06": 3.01, "HISS": 3.24, "r²SCAN": 3.06}, {"member": "at a depth of 3.0 Å (O98, which was bonded to two Hf and two Zr)", "HSE06": 2.93, "HISS": 3.1, "r²SCAN": 3.03}, {"member": "at a depth of 5.9 Å (O57, which was bonded to two Zr and one Hf)", "HSE06": 2.81, "HISS": 3.01, "r²SCAN": 2.89}], "agreement": {"margin": 0.05, "all methods": {"on_each_member's_sign": {"agree": 4, "disagree": 0}, "on_each_pair's_order": {"agree": 3, "disagree": 0, "too_close_to_tell": 3}}, "HISS against HSE06": {"on_each_member's_sign": {"agree": 4, "disagree": 0}, "on_each_pair's_order": {"agree": 4, "disagree": 0, "too_close_to_tell": 2}, "mean_difference": 0.19, "mean_absolute_difference_as_percent_of_the_mean_size": 6.5, "mean_absolute_difference_in_changes_between_members_as_percent_of_their_mean_size": 36.4}, "r²SCAN against HSE06": {"on_each_member's_sign": {"agree": 4, "disagree": 0}, "on_each_pair's_order": {"agree": 3, "disagree": 0, "too_close_to_tell": 3}, "mean_difference": 0.075, "mean_absolute_difference_as_percent_of_the_mean_size": 2.6, "mean_absolute_difference_in_changes_between_members_as_percent_of_their_mean_size": 24.2}}}, {"quantity": "the reverse barrier, in eV", "methods_and_checks": ["Plane-wave PAW DFT, with waves that fade out about a cutoff of 510 eV and end at 561, the one k-point (¼, ¼, ¼) and 0.01 eV of Gaussian smearing. A learned potential proposed each route, and r²SCAN and HSE06 each relaxed its ends and its elastic band, unless a member's note says otherwise. The other hybrids are single points on HSE06's path, and the other functionals on r²SCAN's. Each member has its own lowest route, so the partner atoms can differ, as well as what the series changes. A route has a start and an end. Each is this route's own local minimum, with the reactants or the products side by side, and their lowest form can lie well under it. Against 10 measured activation energies of H₂'s reaction with dangling bonds and of the H's loss, with zero-point terms, HSE06 was 0.35 eV off on average (16% of their size). That missed our marks, but beat predicting no change between like cases. The others' mean misses were: HISS 0.36 eV (17%), r²SCAN 0.39 eV (18%). At the Si and Ge of a channel, its barriers counted from H₂ in the gas were on average 0.33 eV too low (21%), and its energies to free an H atom 0.48 eV too high (18%). Some of the measured barriers count from H₂ dissolved in the oxide, which could move that first error by 0.1 eV (6%) either way. Those are all in Si, SiGe, SiC or SiO₂, and no other material's, passivant's or step's energy was checked."], "members": [{"member": "at a depth of 0.7 Å (O137, which was bonded to one Hf and one Zr)", "HSE06": 0.41, "HISS": 0.47, "r²SCAN": 0.41}, {"member": "at a depth of 1.8 Å (O121, which was bonded to two Hf and one Zr)", "HSE06": 0.34, "HISS": 0.41, "r²SCAN": 0.28}, {"member": "at a depth of 3.0 Å (O98, which was bonded to two Hf and two Zr)", "HSE06": 1.14, "HISS": 1.23, "r²SCAN": 1.1}, {"member": "at a depth of 5.9 Å (O57, which was bonded to two Zr and one Hf)", "HSE06": 0.08, "HISS": 0.12, "r²SCAN": 0.03}], "agreement": {"margin": 0.05, "all methods": {"on_each_member's_sign": {"agree": 3, "disagree": 0, "too_close_to_tell": 1}, "on_each_pair's_order": {"agree": 6, "disagree": 0}}, "HISS against HSE06": {"on_each_member's_sign": {"agree": 4, "disagree": 0}, "on_each_pair's_order": {"agree": 6, "disagree": 0}, "mean_difference": 0.065, "mean_absolute_difference_as_percent_of_the_mean_size": 13.2, "mean_absolute_difference_in_changes_between_members_as_percent_of_their_mean_size": 4.9}, "r²SCAN against HSE06": {"on_each_member's_sign": {"agree": 3, "disagree": 0, "too_close_to_tell": 1}, "on_each_pair's_order": {"agree": 6, "disagree": 0}, "mean_difference": -0.0375, "mean_absolute_difference_as_percent_of_the_mean_size": 7.6, "mean_absolute_difference_in_changes_between_members_as_percent_of_their_mean_size": 5.8}}}, {"quantity": "the reaction energy, in eV", "methods_and_checks": ["Plane-wave PAW DFT, with waves that fade out about a cutoff of 510 eV and end at 561, the one k-point (¼, ¼, ¼) and 0.01 eV of Gaussian smearing. A learned potential proposed each route, and r²SCAN and HSE06 each relaxed its ends and its elastic band, unless a member's note says otherwise. The other hybrids are single points on HSE06's path, and the other functionals on r²SCAN's. Each member has its own lowest route, so the partner atoms can differ, as well as what the series changes. A route has a start and an end. Each is this route's own local minimum, with the reactants or the products side by side, and their lowest form can lie well under it. Against 10 measured activation energies of H₂'s reaction with dangling bonds and of the H's loss, with zero-point terms, HSE06 was 0.35 eV off on average (16% of their size). That missed our marks, but beat predicting no change between like cases. The others' mean misses were: HISS 0.36 eV (17%), r²SCAN 0.39 eV (18%). At the Si and Ge of a channel, its barriers counted from H₂ in the gas were on average 0.33 eV too low (21%), and its energies to free an H atom 0.48 eV too high (18%). Some of the measured barriers count from H₂ dissolved in the oxide, which could move that first error by 0.1 eV (6%) either way. Those are all in Si, SiGe, SiC or SiO₂, and no other material's, passivant's or step's energy was checked."], "members": [{"member": "at a depth of 0.7 Å (O137, which was bonded to one Hf and one Zr)", "HSE06": 2.58, "HISS": 2.68, "r²SCAN": 2.65}, {"member": "at a depth of 1.8 Å (O121, which was bonded to two Hf and one Zr)", "HSE06": 2.67, "HISS": 2.84, "r²SCAN": 2.78}, {"member": "at a depth of 3.0 Å (O98, which was bonded to two Hf and two Zr)", "HSE06": 1.78, "HISS": 1.87, "r²SCAN": 1.94}, {"member": "at a depth of 5.9 Å (O57, which was bonded to two Zr and one Hf)", "HSE06": 2.73, "HISS": 2.89, "r²SCAN": 2.85}], "agreement": {"margin": 0.05, "all methods": {"on_each_member's_sign": {"agree": 4, "disagree": 0}, "on_each_pair's_order": {"agree": 5, "disagree": 0, "too_close_to_tell": 1}}, "HISS against HSE06": {"on_each_member's_sign": {"agree": 4, "disagree": 0}, "on_each_pair's_order": {"agree": 5, "disagree": 0, "too_close_to_tell": 1}, "mean_difference": 0.13, "mean_absolute_difference_as_percent_of_the_mean_size": 5.3, "mean_absolute_difference_in_changes_between_members_as_percent_of_their_mean_size": 10.2}, "r²SCAN against HSE06": {"on_each_member's_sign": {"agree": 4, "disagree": 0}, "on_each_pair's_order": {"agree": 6, "disagree": 0}, "mean_difference": 0.115, "mean_absolute_difference_as_percent_of_the_mean_size": 4.7, "mean_absolute_difference_in_changes_between_members_as_percent_of_their_mean_size": 9.5}}}]}